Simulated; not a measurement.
{"formula": "Ru2Al9", "space_group": "P2_1/c", "property": "optical response and colour of a metal", "method": {"name": "r²SCAN", "program": "dft", "known_error": "In our tests on 21 metals, its reflectance near 633 nm missed the measured one by 4 percentage points in the median, but by 19 to 28 in copper, TiN and AuAl₂, and in an earlier test by 38 in VN."}, "notes": ["The spectrum is that of independent particles, without local fields or spin–orbit coupling. The free electrons' damping isn't calculated, but taken as 0.1 eV. The transitions between bands are smeared by 0.1 eV, and their lifetimes, which would smooth peaks and dips, are left out.", "A reflectance is a flat surface's at normal incidence, and the colour is that of its mirror reflection in daylight. They and ε are means over polarisations. The film is free-standing and has that mean ε, and the sunlight is AM1.5G. The sphere is far smaller than the wavelength, and a value for a range is a mean over photon energy. The dip is the lowest clear local minimum from 390 to 750 nm, and its place is only rough.", "The lowest plasmon is taken as the first energy at which ε₁ rises through zero with an ε₂ under 2, or under 5 if that zero is sharp. The strongest peak of energy loss can lie far higher. Over 8 eV ε₁ often grazes zero, so the plasmon can be many eV wide, and another zero could have counted. Its energy hasn't been tested against measurement."], "structure": {"cell": {"a": 6.313, "b": 6.485, "c": 8.745, "beta": 95.98}, "sites": [["Ru", "4e", 0.2626, 0.1229, 0.8323], ["Al", "2a", 0, 0, 0], ["Al", "4e", 0.0912, 0.7013, 0.2219], ["Al", "4e", 0.227, 0.1142, 0.5425], ["Al", "4e", 0.3868, 0.6903, 0.4953], ["Al", "4e", 0.407, 0.0317, 0.2684]], "relaxed_in": "r²SCAN", "starting_structure": "a guess, made by putting other elements into another crystal's structure, and relaxing or resizing it with learned potentials"}, "values": {"unscreened_plasma_energy_of_free_electrons_eV": 3.34, "least_unscreened_plasma_energy_over_polarisations_eV": 2.62, "polarisation_of_plasmon_and_onset": "in the direction in which the crystal conducts best", "lowest_plasmon_eV": 17.8, "interband_onset_eV": null, "reflectance_percent": {"450 nm": 52, "550 nm": 51, "633 nm": 50, "650 nm": 50}, "permittivity_at_633_nm": {"ε1": 6.9, "ε2": 21}, "dip_in_reflectance": {"wavelength_nm": 630, "reflectance_percent": 50}, "interband_ε2": {"0.5 eV": 61, "0.75 eV": 34, "1 eV": 29, "1.25 eV": 24, "1.5 eV": 22, "2 eV": 21, "3 eV": 20, "5 eV": 11}, "colour_CIELAB": {"L*": 77, "a*": 0, "b*": -1, "C*": 1}, "sunlight_absorbed_by_an_opaque_piece_percent": 45, "daylight_through_a_10_nm_film_percent": 21, "width_of_hyperbolic_range_eV": 0.0, "absorption_of_a_small_sphere_in_water_um2_per_um3": {"400 to 700 nm": 11, "700 to 1350 nm": 5.3}, "mean_interband_ε2_from_800_to_2500_nm": 31}, "ground_state": {"method": "r²SCAN", "program": "dft", "energy_above_hull_meV_per_atom": 60, "magnetic_order": "none"}, "notes_on_the_results": {"notes": ["The free electrons' plasma energy is 3.34 eV (4.0 at 20° from a, 3.3 along b and 2.6 at 14° from c). The plasmon is given for light polarised in the direction in which the crystal conducts best. That polarisation's ε₁ first rises through zero at 1.49 eV, but with an ε₂ of 20 that is too damped to count as a plasmon. The lowest zero that is sharp, or has little loss, is the plasmon at 17.80 eV.", "For light polarised in the direction in which the crystal conducts best, the ε₂ of the transitions between bands is already over 1 at 0.3 eV, the lowest energy that is looked at, so no onset is given. A clear window, in which it stays under 1 just above the plasmon, is looked for only where the plasmon lies under 5 eV.", "At 633 nm, depending on the polarisation, the reflectance runs from 48 to 53%, a contrast of 5 points.", "The absorption of a small sphere of it in water has no strong, clear peak between 0.5 and 5 eV, but rises to 47 μm² per μm³ by 5 eV. The sphere's plasmon needs ε₁ near −3.5 and a small ε₂.", "From 0.70 eV to 1.48 eV, ε₁ is negative for one polarisation and positive for another, and that is the widest of several such stretches. But to count as hyperbolic it has to be larger in size than ε₂ in both, and no such range is 0.05 eV wide. Within that stretch it comes nearest at 1.18 eV, where ε is −7.1 + 25i at 22° from a and 5.6 + 20i along b."]}, "run_times": {"this_property": ["r²SCAN single point with independent-particle optics (22 atoms, 168 k-points, 84-point k-mesh for the optics, 188 bands, k·p interpolation between the k-points): 48 s on 16 vCPUs (AMD EPYC)."]}}